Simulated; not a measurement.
{"formula": "BeAlSiO4(OH)", "space_group": "P2_1/c", "property": "the elastic constants, and the bulk, shear and Young's moduli", "method": {"name": "small strains, starting from the crystal as relaxed in vdW-DF-cx", "program": "VASP 6.6.1", "run_in": "vdW-DF-cx", "as_run": ["VASP strained the relaxed crystal, in vdW-DF-cx."], "in_general": "The cell is strained slightly along each independent direction, its atoms are relaxed, and the elastic constants are read from the stresses, in the ground state's own method and magnetic order. The moduli are Hill's means for a dense polycrystal at 0 K. They say how a perfect crystal gives at first, and nothing of when it yields or breaks. Our DFT code, VASP or ABINIT gives the forces and stresses, and our own scripts fit the constants to them. Outside our DFT code they also relax the atoms, and they correct VASP's stress for its cutoff."}, "notes": ["VASP strained the relaxed crystal, in vdW-DF-cx."], "values": {"bulk_modulus_in_GPa": 145, "shear_modulus_in_GPa": 92, "Young's_modulus_in_GPa": 228}, "structure": {"cell": {"a": 4.65, "b": 14.366, "c": 4.804, "beta": 100.2}, "sites": [["Be", "4e", 0.0437, 0.199, 0.3272], ["Al", "4e", 0.4579, 0.5553, 0.248], ["H", "4e", 0.5161, 0.2052, 0.4819], ["Si", "4e", 0.0362, 0.5998, 0.6769], ["O", "4e", 0.0299, 0.7003, 0.8442], ["O", "4e", 0.1507, 0.6225, 0.3775], ["O", "4e", 0.2619, 0.531, 0.8817], ["O", "4e", 0.2918, 0.0538, 0.8983], ["O", "4e", 0.3812, 0.1691, 0.3431]], "relaxed_in": "vdW-DF-cx", "starting_structure": "a measured one from the Crystallography Open Database"}, "notes_on_the_results": {"notes": ["Elastic constants in GPa (atoms relaxed under strains of about 1%, x along a and y in the plane of a and b): C₁₁ = 274, C₁₂ = 81.1, C₁₃ = 96.7, C₂₂ = 238, C₂₃ = 73.2, C₃₃ = 300, C₄₄ = 100, C₅₅ = 104, C₆₆ = 76.9, C₁₅ = 14.7, C₂₅ = 15.4, C₃₅ = −10.0, C₄₆ = 12.0.", "A polycrystal, by Hill's mean: bulk modulus 145 GPa, shear modulus 92.2 GPa, Young's modulus 228 GPa, Poisson's ratio 0.24."]}, "run_times": {"this_calculation": ["The learned potential PET-OMat, finite-difference Hessian to precondition DFT's relaxation, 9 runs (36 atoms): 11 to 24 s each on 4 vCPUs (AMD EPYC), summing to 2.9 min.", "VASP, vdW-DF-cx relaxation in a fixed cell for the elastic constants, 9 runs (36 atoms, 72 k-points): from 2.3 min (2 steps) to 15 min (3 steps) on 32 vCPUs, summing to 78 min.", "Together these used 42 vCPU-hours."]}}